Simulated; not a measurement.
{"formula": "Ta6Ni16Ge7", "space_group": "Fm-3m", "property": "orbital make-up of the electronic states", "method": {"name": "r²SCAN, with Löwdin's projections of the states", "program": "our DFT code", "known_error": "In our tests on 61 crystals, our DFT code and VASP agreed within 0.05 eV on a centre and 1 point on a share nine times in ten, but another choice of orbitals often changes a share by 10 to 60% of itself, and typically moves a centre by 0.1 eV, or by 0.3 for an early metal's d and 0.7 for a metal's p."}, "notes": ["Our DFT code projects the states on free atoms' orbitals, made orthogonal by Löwdin's method, and our own script averages over energy, so counts and shares are approximate.", "A shell's centre is the mean energy of the middle 80% of its filled states, over all its element's atoms, and its marks are the means around their 10% and 90% points. Its count includes its share of the bonds, so a formally empty shell has one too.", "Energies are from the Fermi level, and states are counted down to −12 eV, or −17 for Ta 5d, Ge 4s and Ge 4p. A shell may have gaps between its marks, so its centre is a mean and needn't be a level. Weight in a distant band can pull a mark far out, and the centre too.", "Densities of states are of both spins, and are converged to about 5%, except beside narrow peaks and in dips. Those at the Fermi level are averaged over about 0.1 eV, so beside a steep edge they take in its tail.", "The rest of the states lies in shells that aren't named, such as most elements' outer s, or in no orbital, as between the atoms. Most metals' empty p shells aren't projected on, so their neighbours' counts and shares take in part of that weight.", "These states are calculated without spin–orbit coupling, which would split Ta 5d."], "values": {"filled_shells": {"Ta 5d": {"electrons_per_atom": 4.0, "centre_eV": -2.98, "lower_mark_eV": -6.4, "upper_mark_eV": -0.6}, "Ni 3d": {"electrons_per_atom": 8.9, "centre_eV": -2.45, "lower_mark_eV": -4.3, "upper_mark_eV": -1.0}, "Ge 4s": {"electrons_per_atom": 1.3, "centre_eV": -10.55, "lower_mark_eV": -11.9, "upper_mark_eV": -5.9}, "Ge 4p": {"electrons_per_atom": 3.3, "centre_eV": -4.91, "lower_mark_eV": -7.1, "upper_mark_eV": -1.5}}, "states_at_the_fermi_level_per_eV_per_atom": 0.62, "mean_states_per_eV_per_atom_in_ranges_from_the_fermi_level": {"−1.5 to 0 eV": 0.86, "−0.3 to 0 eV": 0.59, "0 to 0.3 eV": 0.63, "0 to 1.5 eV": 0.54}, "shares_at_the_fermi_level_percent": {"Ni 3d": 57, "Ta 5d": 28, "Ge 4p": 8, "Ge 4s": 1, "the rest": 5}, "states_at_the_fermi_level_per_eV_per_atom_of_its_element": {"Ta 5d": 0.85, "Ni 3d": 0.64, "Ge 4s": 0.024, "Ge 4p": 0.22}}, "structure": {"cell": {"a": 11.328}, "sites": [["Ta", "24e", 0.2981, 0, 0], ["Ni", "32f", 0.1171, 0.1171, 0.1171], ["Ni", "32f", 0.3337, 0.3337, 0.3337], ["Ge", "4a", 0, 0, 0], ["Ge", "24d", 0, 0.25, 0.25]], "relaxed_in": "r²SCAN", "starting_structure": "a calculated one from the Materials Project"}, "ground_state": {"method": "r²SCAN", "program": "our DFT code", "energy_above_hull_meV_per_atom": 0, "magnetic_order": "none"}, "notes_on_the_results": {"notes": ["Within 1.5 eV of the Fermi level the density of states, per eV and atom and averaged over about 0.1 eV, is highest (1.61) at −1.40 eV. Within 1.5 eV of the Fermi level it is lowest (0.35) at +1.20 eV."]}, "run_times": {"this_property": ["Our DFT code, r²SCAN single point with density of states (29 atoms, 6×6×6 k-mesh, 10×10×10 k-mesh for the density of states): 61 s on 16 vCPUs (AMD EPYC)."]}}